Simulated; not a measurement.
{"formula": "DyMn2", "space_group": "Cmcm", "property": "Bader charges", "method": {"name": "r²SCAN, with Bader's analysis of the density", "program": "our DFT code", "known_error": "In our tests on ten compounds of lanthanides with 4f in the core, our DFT code's charge on the lanthanide was 0.03 to 0.08 e higher than VASP's, and no other element's differed by more."}, "notes": ["A Bader charge is not an oxidation state: in a salt it's usually smaller, and in an alloy it also counts how the atoms share the space.", "Our own script averages the atoms' charges, and gives any maximum of the density on a bond between two like atoms of a non-metal or metalloid to those atoms.", "Electrons between the atoms, as in an electride, count as an atom's unless the density has a maximum there.", "The remaining notes are on the crystal's structure and ground state.", "Dy is calculated as trivalent, with its 4f electrons held in the core, so their moment and levels are left out. Its PAW file is pslibrary's, regenerated with an added f projector that was set by agreement with VASP.", "A non-collinear magnetic order, of which none was calculated, may be lower.", "r²SCAN can give a metal moments that are too large, or that the real one lacks, and can choose the wrong order.", "r²SCAN's large moments on Mn made several metals' volumes over 5% too large in our tests."], "structure": {"cell": {"a": 5.534, "b": 9.407, "c": 8.945}, "sites": [["Dy", "8f", 0, 0.3299, 0.0633], ["Mn", "4a", 0, 0, 0], ["Mn", "4c", 0, 0.8177, 0.25], ["Mn", "8g", 0.2479, 0.0709, 0.25]], "relaxed_in": "r²SCAN", "starting_structure": "a calculated one from the Materials Project"}, "values": {"mean_charges_e": {"Dy": 1.21, "Mn": -0.6}, "mean_basin_volumes_Å3": {"Dy": 18.5, "Mn": 19.9}}, "ground_state": {"method": "r²SCAN", "program": "our DFT code", "energy_above_hull_meV_per_atom": 12, "magnetic_order_without_4f_moments": "ferrimagnetic"}, "notes_on_the_results": {"notes": ["The remaining notes are on the crystal's structure and ground state.", "The crystal's relaxation began in space group P6_3/mmc with 12 atoms in the primitive cell, and didn't keep that symmetry.", "The crystal lies 12 meV per atom above another structure of this formula, one from the Materials Project in space group Fd-3m.", "Its opposed Mn moments are equal, as in an antiferromagnet, and it counts as ferrimagnetic only because no symmetry relates their sites."]}, "run_times": {"this_property": ["Our DFT code, r²SCAN single point with Bader charges (12 atoms, 600 k-points, spin-polarised): 62 s on 16 vCPUs (AMD EPYC)."]}}